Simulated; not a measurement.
{"formula": "MnSnO4", "space_group": "I-4m2", "property": "relaxed structure and formation energy", "method": {"name": "r²SCAN+U (U = 1.7 eV on Mn)", "program": "dft", "known_error": "On oxides and halides with a U in our tests, it missed measured formation enthalpies by 0.03 eV per atom and volumes by 1% on average. Its competing phases and elements may have used any of our builds. Put on one zero, their energies agreed within 0.13 meV per atom in nine of ten, but about one magnetic run in fifty ended in another state."}, "notes": ["A learned potential took the relaxation's first steps, and DFT finished it. No distortion of lower symmetry was looked for, except any that an order of spins or orbitals brings, so the crystal may be unstable against one.", "The values with spin–orbit coupling rest on a further run, with no atom moved and the spins started along c. All the others leave it out.", "The hull is built from a list of measured and predicted phases of these elements, in the same method. Most of those were relaxed by a learned potential and then loosely by DFT, which in a few left the potential's cell as it was.", "The energies of the metals with a U, and of O₂, F₂ and Cl₂, each have a shift that is fitted to measured formation enthalpies.", "A label such as O1 counts that element's sites, in the structure's order.", "The formation energy is relative to Mn's fitted energy, grey Sn and O₂'s fitted energy.", "r²SCAN+U can choose the wrong magnetic order, or give one to a crystal that really has none."], "caution": "Some of these results are doubtful; see the notes after them.", "values": {"formation_energy_eV_per_atom": -1.762, "energy_above_hull_meV_per_atom": 147, "band_gap_eV": 0.0, "states_at_fermi_level_per_eV_per_atom": 0.017, "unenhanced_sommerfeld_coefficient_mJ_per_K2_per_mol_of_atoms": 0.04, "density_g_per_cm3": 5.46, "volume_Å3_per_atom": 12.05, "magnetic_order": "ferromagnetic", "kind_of_order_is_decided_in_this_method": false, "net_moment_μB_per_formula_unit": 3.0, "formation_energy_with_spin_orbit_eV_per_atom": -1.758, "band_gap_with_spin_orbit_eV": 0.0, "states_at_fermi_level_with_spin_orbit_per_eV_per_atom": 0.017, "dimensions_of_bonding": 3, "is_polar": false, "nearest_neighbours_Å": {"Mn–O": 1.88, "Sn–O": 2.0}, "neighbours": {"Mn": "6 O (2 at 1.88 and 4 at 1.95 Å) [MnO₆ octahedron, angles 80 to 100°]", "Sn": "6 O (4 at 2.00 and 2 at 2.09 Å)", "O1": "1 Mn at 1.88 Å and 2 Sn at 2.00 Å", "O2": "2 Mn at 1.95 Å and 1 Sn at 2.09 Å"}, "shortest_distances_of_other_pairs_Å": {"Mn–Sn": 3.11, "Mn–Mn": 3.84, "Sn–Sn": 3.84}, "lowest_mixture_of_other_formulas": [{"formula": "MnO2", "space_group": "P4_2/mnm", "share_of_atoms": 0.5, "formation_energy_eV_per_atom": -1.836, "structure_is_from": "the Materials Project"}, {"formula": "SnO2", "space_group": "P4_2/mnm", "share_of_atoms": 0.5, "formation_energy_eV_per_atom": -1.968, "structure_is_from": "the Materials Project"}], "energy_above_that_mixture_meV_per_atom": 140}, "structure": {"cell": {"a": 3.843, "c": 9.793}, "sites": [["Mn", "2a", 0, 0, 0], ["Sn", "2c", 0, 0.5, 0.25], ["O", "4e", 0, 0, 0.1922], ["O", "4f", 0, 0.5, 0.0362]], "relaxed_in": "r²SCAN+U (U = 1.7 eV on Mn)", "before_relaxation": {"source": "a calculated one from the Alexandria database", "space_group": "I-4m2", "cell": {"a": 3.91, "c": 9.978}, "sites": [["Mn", "2a", 0, 0, 0], ["Sn", "2c", 0, 0.5, 0.25], ["O", "4e", 0, 0, 0.192], ["O", "4f", 0, 0.5, 0.0378]]}}, "notes_on_the_results": {"notes": ["The states at the Fermi level are averaged over about 0.1 eV. The mesh of k-points doesn't resolve so few, so they and the Sommerfeld coefficient are only rough.", "Through its 6 O, Mn shares edges with 4 Sn, and corners with 4 Mn (Mn–O–Mn 159°). Through its 6 O, Sn shares edges with 4 Mn, and corners with 4 Sn (Sn–O–Sn 147°).", "The crystal lies 147 meV per atom above another structure of this formula, one from our own calculations in space group Pbcn. That structure has a formation energy of −1.909 eV per atom and 10.5 Å³ per atom, and is listed with 24 atoms in its primitive cell. On its own mesh of k-points, that structure's gap is 2.3 eV in r²SCAN+U (a full calculation may find another magnetic order, and a gap that differs by about 1 eV).", "The magnetic order is undecided, since the lowest states are too close to rank with confidence.", "Occupations of the d shells' natural orbitals, out of 1 for each spin, with U = 1.7 eV on Mn: Mn, majority 0.99 × 3, 0.53, 0.49 and minority 0.31, 0.27, 0.14, 0.11 × 2.", "The electrons with a U may settle in several states, and this is the lowest that a search found in this cell.", "It has no gap, as the valence and conduction bands overlap, by at least 0.03 eV.", "With spin–orbit coupling it has no gap, as the valence and conduction bands, of both spins together, overlap by at least 0.03 eV. Without it there is none, as they overlap by at least 0.03 eV. The two overlaps come from different k-points, so a change in them needn't all be the coupling's.", "The crystal comes out as a metal with its U, which suits insulators: a U favours moments, and an order of charges or orbitals that would open a gap can be missed."]}, "run_times": {"relaxation_and_ground_state": ["The learned potential PET-OMat, first guess at the structure, which DFT may not use (6 atoms): 13 s on 4 vCPUs (Intel Xeon).", "r²SCAN+U single point, 27 runs (spin-polarised): from 6 s (6 atoms, 256 k-points, light settings) to 40 s (6 atoms, 2,304 k-points) on 4 vCPUs, summing to 5.3 min.", "r²SCAN+U single point, 3 runs (spin-polarised): from 11 s (24 atoms, 128 k-points, light settings) to 2.4 min (24 atoms, 576 k-points) on 16 vCPUs, summing to 3.0 min.", "r²SCAN+U search for the lowest filling of the orbitals, 2 runs (6 atoms, 32 k-points, spin-polarised, light settings): 5 s each on 4 vCPUs (AMD EPYC).", "r²SCAN+U relaxation, 2 runs (spin-polarised): 11 s (6 atoms, 512 k-points, 6 steps) and 16 s (24 atoms, 60 k-points, 5 steps) on 16 vCPUs.", "r²SCAN+U single point (6 atoms, 243 k-points, light settings): 6 s on 4 vCPUs (AMD EPYC).", "r²SCAN+U single point with band energies, 2 runs (6 atoms, 2,304 k-points, spin-polarised): 18 s (bands at 284 k-points) and 27 s (bands at 847 k-points) on 16 vCPUs (AMD EPYC).", "r²SCAN+U single point with band energies, 2 runs (6 atoms, 2,304 k-points, spin-polarised): 29 s (bands at 7 k-points) and 30 s (bands at 10 k-points) on 4 vCPUs (AMD EPYC).", "r²SCAN+U single point with density of states (6 atoms, 243 k-points, 1,944-point k-mesh for the density of states, spin-polarised): 20 s on 4 vCPUs (AMD EPYC).", "r²SCAN+U+SOC single point with density of states (6 atoms, 243 k-points, 1,944-point k-mesh for the density of states): 19 s on 16 vCPUs (AMD EPYC).", "r²SCAN+U+SOC single point with band energies (6 atoms, 243 k-points, bands at 13 k-points): 17 s on 4 vCPUs (AMD EPYC).", "Together these used 1.7 vCPU-hours."]}}